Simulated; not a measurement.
{"formula": "BaCeCl4", "space_group": "C2/c", "property": "refractive index and optical absorption", "method": {"name": "r²SCAN+U by independent particles, moved to HSE06's gap, without excitons, local fields, phonons or spin–orbit coupling", "program": "dft"}, "notes": ["The remaining notes are on the crystal's structure and ground state.", "In our tests on UO₂, CeO₂ and CeF₃, the gap in r²SCAN+U was about 1 to 3 eV too narrow (against the measured gaps in Chen and Kaltsoyannis, J. Phys. Chem. C 126, 11426, 2022; Lukens et al., Chemical Science, 2023; and Itoh et al., Journal of Luminescence, 2009).", "r²SCAN+U can choose the wrong magnetic order, or give one to a crystal that really has none."], "caution": "Some of these results are doubtful; see the notes after them.", "values": {"refractive_index_at_589_nm": null, "onset_of_direct_absorption_at_1_per_μm_eV": null}, "structure": {"cell": {"a": 9.414, "b": 13.418, "c": 6.877, "beta": 123.43}, "sites": [["Ba", "4e", 0, 0.1372, 0.25], ["Ce", "4e", 0, 0.5051, 0.25], ["Cl", "8f", 0.1134, 0.3281, 0.5724], ["Cl", "8f", 0.2041, 0.0583, 0.7693]], "relaxed_in": "r²SCAN+U (U = 1 eV on Ce)", "starting_structure": "a calculated one from the Alexandria database"}, "ground_state": {"method": "r²SCAN+U", "program": "dft", "energy_above_hull_meV_per_atom": 16, "magnetic_order": "antiferromagnetic", "kind_of_order_is_decided_in_this_method": false}, "notes_on_the_results": {"notes": ["The unshifted direct gap is under 0.15 eV. The dipoles grow as one over that gap, and a shift doesn't shrink them, so the absorption near the edge can be far too high. So none of the figures in these notes is given as a value.", "Optical spectrum by independent particles, in the DFT code with r²SCAN+U, without excitons, local fields, phonons or spin–orbit coupling. Every transition is moved up by 0.89 eV, which makes the least direct gap 0.97 eV, as in HSE06. The band gap in HSE06 is 0.94 eV, and without phonons nothing is absorbed between the two.", "The transition across r²SCAN+U's least direct gap is weak: its Kane energy 2|p|²/m is 0.06 eV, as a mean over polarisations. No transition at that point up to 3.0 eV higher has a mean Kane energy of 1 eV. But absorption is strong just above that gap, from transitions at other k-points, so this one doesn't describe the edge, which is given no Kane energy.", "Averaged over polarisations, absorption reaches 1 per μm (10⁴ cm⁻¹) at 0.97 eV, which is 0.02 eV above the band gap of 0.94 eV, and 10 per μm at 0.97 eV. At 589 nm (2.10 eV) it is 7.8 per μm.", "Some polarisation reaches 1 per μm at 0.97 eV, and at 2.28 eV all of them do, a spread of 1.31 eV. The first polarisation lies along c and the last along b, 89° apart. In between, the strongest absorption falls back to 0.00 per μm, at 1.53 eV.", "Up to 8 eV, the mean ε₂, smoothed by 0.1 eV, has peaks of 9.1 at 1.7 eV and 3.5 at 2.3 eV.", "With the ions held, the mean permittivity is 12.57 in the static limit, for a long-wave index of 3.55 and a birefringence of 3.762. At 589 nm the mean refractive index is 1.05 (0.45 along c, 1.88 at 9° from b and 1.94 nearly perpendicular to the bc plane), with a birefringence of 1.492. That photon's energy lies above the direct gap, so the index there is the real part of a complex one, and can change fast with the wavelength. The mean index rises by 0.2900 from 656 to 486 nm, for an Abbe number of 0.3, which doesn't count, since the crystal absorbs at or near those wavelengths.", "Sunlight (AM1.5G) offers 51.3 mA/cm² above the band gap of 0.94 eV, of which a film 500 nm thick on a mirror, with no reflection at its front, absorbs 46.0. With only the radiative loss of a perfect absorber with that gap, the film's efficiency would be 27.6%.", "The shift exceeds the gap that it corrects, so the strength of the absorption near the edge is uncertain. In a magnet one shift for all transitions is crude, and those within an ion's own shell, which colour many such crystals, are missing. Its magnetic order, with its orbitals, has less symmetry than the given structure, and so adds to any difference between polarisations. Domains, or warmth, would average that part out. r²SCAN+U misplaces the f levels of Ce, so the transitions from or to them are unreliable.", "The remaining notes are on the crystal's structure and ground state.", "Two compounds that might be among its lowest competing phases, Ba₉Ce₆Cl₃₄ (structure by analogy, space group I4/m, with 49 atoms in its primitive cell) and Ba₈Ce₇Cl₃₄ (structure by analogy, space group I4/m, with 49 atoms in its primitive cell), went uncalculated, so the energy above the hull may be too low.", "The lowest calculated mixture of competing phases rests on the fitted energy of Ce, with which that metal's compounds are usually off by 0.1 eV for each of its atoms, and seldom by over 0.3. Alloys and other metal-rich compounds of Ce are left out in r²SCAN+U, and one of them might lower the mixture.", "The magnetic order is undecided, since the lowest states are too close to rank with confidence."], "on_the_method": {"known_error": "Our tests don't cover a spectrum that fails its checks."}}, "run_times": {"this_property": ["HSE06 single point with band energies, 3 runs (24 atoms, 12 k-points, spin-polarised): from 1.7 h to 1.9 h (both of those: bands at 6 k-points) on 32 vCPUs (Intel Xeon), summing to 5.4 h.", "PBEsol+U single point, 2 runs (24 atoms, 6 k-points, spin-polarised): 90 s to 8.5 min each on 4 vCPUs (Intel Xeon).", "PBEsol+U search for the lowest filling of the orbitals (24 atoms, 6 k-points, spin-polarised, light settings): 4.5 min on 4 vCPUs (Intel Xeon).", "r²SCAN+U single point with independent-particle optics, 2 runs (24 atoms, 144 k-points, spin-polarised): 5.8 min (1 k-point for the optics, 100 empty bands) and 2.3 h (195 empty bands, k·p interpolation between the k-points) on 32 vCPUs (Intel Xeon).", "Together these used 253 vCPU-hours."]}}